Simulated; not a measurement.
{"formula": "La9In4", "space_group": "I4/m", "property": "magnetic ground state among collinear orders", "method": {"name": "r²SCAN", "program": "dft", "known_error": "On metals with no moment on V to Ni or in an f shell in our tests, it told rightly whether a magnet has a net moment or is an antiferromagnet in 4 of 7, gave moments to 7 of 18 that have no magnetic order, and made weak magnets' moments several times too large. Its competing phases and elements may have used any of our builds. Put on one zero, their energies agreed within 0.13 meV per atom in nine of ten, but about one magnetic run in fifty ended in another state."}, "notes": ["The moments are spins alone, and a site's is that within a sphere whose radius is about 0.4 of its atom's shortest bond.", "A label such as La1 counts that element's sites, in the structure's order."], "caution": "Some of these results are doubtful; see the notes after them.", "values": {"magnetic_order": "ferromagnetic", "kind_of_order_is_decided_in_this_method": false, "net_moment_μB_per_formula_unit": 0.86, "magnetisation_T": 0.023, "site_moments_μB": {"La1": -0.04, "La2": 0.11}, "spin_polarisation_at_fermi_level_percent": -14, "list_of_orders": [{"order": "parallel spins", "energy_meV_per_magnetic_atom": 0}, {"order": "no moments", "energy_meV_per_magnetic_atom": 5.5}]}, "structure": {"cell": {"a": 12.93, "c": 5.291}, "sites": [["La", "2a", 0, 0, 0], ["La", "8h", 0.0945, 0.3746, 0], ["La", "8h", 0.3053, 0.5976, 0], ["In", "8h", 0.1119, 0.7712, 0]], "relaxed_in": "r²SCAN", "starting_structure": "a calculated one, made by putting other elements into a structure from the Materials Project or the Crystallography Open Database and relaxing it with the learned potential PET-OMat"}, "ground_state": {"method": "r²SCAN", "program": "dft", "energy_above_hull_meV_per_atom": 23}, "notes_on_the_results": {"notes": ["By their coarse meshes of k-points, the list's energies can be several meV off.", "The polarisation is averaged over about 0.1 eV, and is negative since it favours the minority spin.", "The magnetic order is undecided, since a rougher run with opposed spins, which are slight within the atomic spheres, ended near or below parallel spins and wasn't followed up. The values are for the lowest of the other states. DFT often gives a metal weak moments that the real one lacks, so this one's may not be real.", "No state is clearly lower than this one, of those found from eight collinear starts. The list's distances and energies, per magnetic atom, are from rougher runs with fewer k-points, on the structure relaxed from parallel spins. With the full k-points, and relaxed only where that promised a gain, the best other state lies 4.4 meV per magnetic atom higher. One rougher run, whose opposed spins are slight within the atomic spheres, ended 2.0 meV per magnetic atom above parallel spins, and isn't counted among the other states. So parallel spins may lead by less or not at all. The atoms that count as magnetic here are 4/9 of the La."]}}